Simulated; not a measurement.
{"formula": "LuNbO4", "space_group": "I4_1/a", "property": "point defect", "of": {"defect": "Er on Lu's site"}, "method": {"name": "HSE06 supercell at one k-point, with the atoms held where r²SCAN left them after a search in PBEsol, and corrected for its size, with the 4f electrons of Er held in the core, as many as Er³⁺ has", "program": "VASP 6.6.1, with our DFT code for the band gap and the permittivities, and pydefect 0.10.1 for the correction", "known_error": "This sort of defect wasn't checked systematically, but donors' levels deeper than 0.1 eV were 0.3 eV from measured ones on average, and anion vacancies' 0.5 eV; any level at which the 4f shell of Er gains or loses an electron is missing, and so is any charge that needs one."}, "notes": ["Charges from +2 to −2 were calculated, in a supercell of 60 atoms whose images lie 9.8 Å apart. There, at one mean-value k-point, away from Γ, VASP relaxed 17 defect structures with PBEsol, and then, with r²SCAN, the best at each charge that the defect held. A relaxation stops, often at its first step in the second functional, once it is predicted to gain under 4 meV more in the first or 8 meV in the second, and that gain is counted. One that runs out of steps may have up to 50 meV left. The size correction (after Kumagai and Oba) uses a static permittivity of 15 to 23 by axis.", "The 4f electrons of Er are held in the core, so any band edge, level or trapping that they would bring is left out.", "An electron that might trap itself beside it wasn't sought. This Er has no valence electron left to give once the defect's charge is 0, so at +2 the further holes are on the host's atoms. Only the nearest neighbours are listed, so longer bonds may be left out.", "In such a compound of Nb, HSE06's gap may be too wide as well as too narrow, and the levels' depths err with it.", "The remaining notes are on the crystal's structure and ground state.", "In a wide-gap oxide of Ti, V, Nb, Ta, Mo or W, the gap in r²SCAN is typically 0 to 15% below the measured edge of absorption, by our tests."], "caution": "Some of these results are doubtful; see the notes after them.", "structure": {"origin_choice": 2, "cell": {"a": 5.134, "c": 10.816}, "sites": [["Lu", "4a", 0, 0.25, 0.125], ["Nb", "4b", 0, 0.25, 0.625], ["O", "16f", 0.1828, 0.0024, 0.2845]], "relaxed_in": "r²SCAN", "starting_structure": "a guess, made by putting other elements into another crystal's structure, and relaxing or resizing it with learned potentials"}, "values": {"host_band_gap_eV": 5.35, "stable_charges": null, "transition_levels": [{"charges": "+2/0", "above_valence_band_eV": null, "below_conduction_band_eV": null}]}, "ground_state": {"method": "r²SCAN", "program": "our DFT code", "energy_above_hull_meV_per_atom": 0, "magnetic_order": "none"}, "notes_on_the_results": {"notes": ["VASP then ran HSE06 on three of the defect's structures and on the perfect cell, with the atoms held. Those are the states that were stable in r²SCAN or might become so, and the hybrid hasn't tested any other charge. The valence-band top is the perfect cell's highest level, moved by r²SCAN's step from its k-point to the true top, and the gap of 5.4 eV is HSE06's by our DFT code.", "The study in r²SCAN has these doubts. At a charge of +2, but for the move of the valence-band top to HSE06's, holes are bound hardly more deeply than in the perfect crystal, if at all, and may lie on the host. So that charge isn't counted. The charge +1 misses being stable by 0.23 eV. But its hole is taken to move with the valence-band top from r²SCAN to HSE06, which adds 0.72 eV, while those at +2 aren't, in much the same structure. So it may be stable, and its energy and levels aren't settled. Whether a charge more positive than 0 is stable isn't known, since that turns on an energy that this method can't give. The hybrid ran only on its structures, so a level beside a charge of +2 isn't settled here either.", "As the Fermi level rises through the gap, the defect's charge seems to go from +2 to 0. (+2/0) isn't settled, and came out 0.76 eV above the valence-band top and 4.59 eV below the conduction-band bottom. It takes more than one electron at once (negative U), and there the charge +1 lies 0.48 eV higher. No negative state was found to be stable in the gap.", "Counting from the valence-band top, the study from r²SCAN's energies, in the same gap, has (+2/0) at 0.64 eV. Not all of that study's levels are settled.", "At a charge of 0, it has 8 O at 2.29 to 2.34 Å, where Lu had 8 O at 2.29 to 2.34 Å. At a charge of +2, it has 8 O at 2.19 to 2.43 Å, where Lu had 8 O at 2.29 to 2.34 Å, and one O atom has moved 1.1 Å off its site, and two O have formed a bond of 1.50 Å.", "At a charge of +2, HSE06 leaves a force of 1.5 eV/Å, net of any in the perfect cell, on an atom, so that state might gain up to some tenths of an eV by relaxing.", "Another form of this crystal is 2 meV per atom lower, so this one may be unstable to a distortion that this supercell can't hold."]}, "run_times": {"this_property": ["Our DFT code, r²SCAN single point (12 atoms, 75 k-points): 7 s on 4 vCPUs (AMD EPYC).", "Our DFT code, HSE06 single point with band energies (12 atoms, 32 k-points, bands at 2 k-points): 26 s on 16 vCPUs (AMD EPYC).", "Our DFT code, r²SCAN single point with band energies (12 atoms, 128 k-points, bands at 4 k-points): 8 s on 4 vCPUs (AMD EPYC).", "Our DFT code, r²SCAN DFPT Γ-point phonons, permittivity and Born charges with their ground state (12 atoms, 75 k-points, further k-points of its own for the field's response): 24 s on 16 vCPUs (AMD EPYC).", "pydefect, finite-size charge corrections, 21 runs: 2 to 4 s each on 4 vCPUs (AMD EPYC), summing to 59 s.", "Its runs, timed or not, include those on the perfect crystal, and the semilocal search for the defect's structures."]}}